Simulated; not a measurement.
{"material": "amorphous In₁₇Ge₁₅Se₆₈", "nominal_atomic_percent": {"Ge": 15.0, "In": 17.0, "Se": 68.0}, "how_its_cells_were_made": "A learned potential (a NEP) cooled 6 melts of about 100 atoms (starting temperature 1200 K) at 0.7 K/ps, under 0.3 GPa, and another, PET-MAD, annealed them. VASP, in r²SCAN+rVV10 without spin, then relaxed each glass's atoms and volume at 0 K. The melts were cooled under a load, which was chosen to bring six trial glasses near their measured densities. So fast a quench leaves more disorder than a real glass has, and the composition may really crystallise or unmix.", "cell": "Number 1 of 6. One cell's values scatter about the glass's.", "atoms_in_the_cell": {"Ge": 15, "In": 16, "Se": 66}, "structure": {"method": "A learned potential's quench, last relaxed in r²SCAN+rVV10 by our DFT code.", "cubic_cell_side_angstrom": 14.203, "positions_angstrom": {"Ge": [[10.8, 11.63, 13.01], [12.58, 5.26, 3.53], [13.67, 8.83, 3.96], [10.34, 13.14, 1.37], [3.73, 8.78, 12.5], [8.23, 6.75, 5.82], [8.66, 11.22, 10.09], [13.5, 12.65, 3.12], [3.17, 3.16, 7.14], [2.1, 13.33, 1.08], [1.09, 3.86, 13.27], [11.63, 4.93, 12.89], [7.18, 0.5, 1.33], [1.35, 7.02, 11.41], [9.16, 9.56, 7.63]], "In": [[6.23, 4.92, 8.41], [13.07, 2.48, 1.89], [0.28, 4.11, 9.62], [4.48, 1.9, 14.01], [7.23, 7.45, 2.37], [8.66, 4.56, 10.68], [0.21, 0.15, 8.3], [5.37, 1.18, 5.37], [1.55, 9.55, 6.57], [7.74, 4.19, 0.44], [4.8, 12.48, 13.48], [7.95, 12.99, 7.05], [9.11, 2.5, 7.57], [1.96, 10.7, 9.69], [6.59, 10.01, 5.05], [4.42, 5.58, 0.15]], "Se": [[6.14, 7.74, 6.22], [12.5, 7.4, 2.49], [7.2, 2.62, 9.42], [12.52, 11.03, 11.48], [9.34, 7.18, 3.83], [11.92, 4.98, 5.89], [10.44, 7.26, 13.78], [7.14, 9.83, 8.86], [2.61, 10.37, 4.38], [6.25, 9.79, 2.56], [2.71, 0.04, 13.13], [3.17, 8.87, 8.38], [8.09, 6.85, 14.05], [5.1, 1.09, 2.23], [7.94, 0.95, 5.58], [11.25, 2.78, 5.5], [10.9, 6.95, 11.52], [0.35, 4.03, 3.37], [5.47, 11.84, 6.61], [10.71, 10.65, 9.0], [7.64, 4.48, 6.18], [10.61, 13.98, 13.38], [9.06, 10.94, 5.66], [3.66, 5.15, 8.23], [0.05, 6.69, 9.5], [8.71, 2.17, 1.82], [3.68, 12.62, 9.95], [9.57, 3.45, 12.78], [2.2, 3.48, 11.25], [3.83, 3.16, 4.91], [0.45, 6.17, 13.45], [4.09, 8.12, 0.5], [12.17, 3.13, 10.36], [11.04, 4.13, 2.17], [10.48, 0.18, 8.17], [13.73, 7.98, 6.13], [0.98, 13.75, 4.38], [0.02, 12.17, 0.94], [0.81, 2.79, 7.37], [1.39, 9.4, 12.09], [13.63, 2.21, 13.58], [1.64, 0.94, 2.62], [1.54, 8.88, 2.9], [3.74, 6.76, 11.25], [13.38, 0.34, 10.66], [12.19, 0.67, 6.59], [5.75, 3.87, 12.83], [4.77, 13.0, 4.63], [5.95, 5.17, 2.31], [11.73, 0.16, 2.97], [7.95, 13.43, 9.67], [8.75, 10.62, 12.38], [4.44, 1.28, 8.14], [7.13, 6.51, 10.21], [6.66, 0.1, 13.2], [10.73, 4.38, 8.94], [3.78, 11.73, 1.51], [11.06, 10.88, 1.07], [2.84, 13.69, 7.92], [0.19, 11.58, 7.93], [12.54, 10.94, 4.4], [9.93, 7.38, 7.38], [8.18, 12.75, 2.23], [5.1, 10.57, 11.73], [0.01, 12.65, 11.77], [2.67, 3.69, 0.85]]}}, "density": {"method": "The volume that VASP's r²SCAN+rVV10 gave after the learned potential's quench.", "known_error": "It was about 4% under the measured density in 32 chalcogenide glasses and films.", "g_per_cm3": 4.72}, "thermal_conductivity": {"method": "Calculated by the harmonic theory of Allen and Feldman, in r²SCAN+rVV10 without spin, by our plane-wave PAW DFT code. That relaxed the cell's atoms again at its volume, to 0.003 eV/Å, and found its force constants by perturbation theory, at 300 eV and Γ. They were interpolated to 4×4×4 wavevectors. The long-ranged forces of the Born charges are left out in this cell, where the filled and empty levels at that k-point, which may be a defect's, lie within 0.5 eV, and the levels there are smeared by 0.05 eV. A mode's diffusivity sums its couplings to the others by the heat flux, and we gave that sum's delta function a Gaussian's standard deviation of 0.41 meV, which is four spacings of the lower half of the modes. The modes have Bose–Einstein statistics, and the structure is frozen at every temperature. Anharmonicity, the long free paths of sound waves, any electrons' heat and a film's interfaces are left out.", "known_error": "It usually reads low, and it failed its check on changes. For about 35 chalcogenide glasses and films at room temperature, it gave a median of about 0.75 of the measured value, and 0.6 to 1.15 for eight in ten. Most bulk selenides read about 0.7, as did Ge₂Sb₂Te₅, the best-measured film, while one laboratory's films and two Te-rich glasses mostly read high. It followed the changes among bulk Ge–Ga–Se glasses, but among like tellurides it did worse than assuming none. Other temperatures are unchecked, and many such glasses soften or crystallise below 600 K.", "at_300_k_w_per_m_k": 0.143, "along_x_y_and_z_at_300_k_w_per_m_k": [0.146, 0.16, 0.122], "by_temperature_w_per_m_k": {"100 K": 0.131, "150 K": 0.138, "200 K": 0.14, "250 K": 0.142, "300 K": 0.143, "400 K": 0.144, "500 K": 0.144, "600 K": 0.144}}, "run_times": ["r²SCAN+rVV10 relaxation, perturbation theory and Allen–Feldman sums in our DFT code (97 atoms): 946 s on 16 vCPUs (AMD EPYC)."]}